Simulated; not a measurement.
{"formula": "ZnGe(PO4)2", "space_group": "C2/m", "property": "large polarons", "method": {"name": "r²SCAN, by Fröhlich's model and Feynman's solution of it, from the band masses, the Born charges and the vibrations at Γ", "program": "dft", "known_error": "In our tests on six simple semiconductors and halides, the electrons' coupling lay within 20% of the value that follows from measurements in five (listed by Devreese, arXiv:cond-mat/0004497) and was half of it in CuCl (whose measured phonon we took from memory), and holes, edges of d or f bands and compounds of Pb, Bi or Po weren't tested."}, "notes": ["Masses are in electron masses, at the polar phonons' energy from each band edge, and α is the Fröhlich coupling. The model leaves out short-range forces, which can trap a carrier whatever its α.", "Here k is in the reciprocal vectors of the cell that is given.", "The remaining notes are on the crystal's structure and ground state.", "The gap in r²SCAN is typically 20 to 30% too narrow, by our tests."], "caution": "Some of these results are doubtful; see the notes after them.", "structure": {"cell": {"a": 7.712, "b": 5.146, "c": 6.493, "beta": 93.41}, "sites": [["Zn", "2a", 0, 0, 0], ["Ge", "2c", 0, 0, 0.5], ["P", "4i", 0.3428, 0, 0.2716], ["O", "4i", 0.2322, 0, 0.4594], ["O", "4i", 0.2429, 0, 0.0668], ["O", "8j", 0.0374, 0.2541, 0.7135]], "relaxed_in": "r²SCAN", "starting_structure": "a calculated one, made by putting other elements into a structure from the Materials Project or the Crystallography Open Database and relaxing it with the learned potential PET-OMat"}, "values": {"electron_frohlich_coupling": 2.84, "electron_polaron_binding_meV": 159, "electron_polaron_mass_m_e": 0.8, "hole_frohlich_coupling": 5.51, "hole_polaron_binding_meV": null, "hole_polaron_mass_m_e": null, "mean_longitudinal_polar_phonon_meV": 54}, "ground_state": {"method": "r²SCAN", "program": "dft", "energy_above_hull_meV_per_atom": 23, "magnetic_order": "none"}, "notes_on_the_results": {"notes": ["ε∞ is 3.05 and ε₀ is 12.5, and 1/ε∞ − 1/ε₀, as a mean over directions, is 0.243. The longitudinal polar modes that screen most lie between 15 and 150 meV. One mean stands for them only roughly.", "Electrons, at Γ: the conductivity mass is 0.45, and α uses ⟨√m⟩² = 0.45. Summed over the polar modes, α is 2.84, and with a mean phonon of 54 meV the length √(ħ/2mω) is 12.6 Å. The polaron is bound by 159 meV, and its mass is 0.80.", "Holes, at the zone-boundary point k = (1, 0, 0): the conductivity mass is 1.6, and α uses ⟨√m⟩² = 1.7. Summed over the polar modes, α is 5.51, and with a mean phonon of 54 meV the length √(ħ/2mω) is 6.5 Å. The polaron is bound by 327 meV, and its mass is 11. With the band's anisotropy, the coupling is taken to add to the polaron's mass as α = 6.07 would in a round band. By direction and band, the masses run from about 1.0 to 3.4 or more, so one mass stands for them only roughly. The polaron's binding and mass count as no value, since so strongly coupled a carrier may well trap itself and hop, which a large polaron's model doesn't describe."]}, "run_times": {"this_property": ["r²SCAN DFPT Γ-point phonons, permittivity and Born charges with their ground state (12 atoms, 75 k-points, further k-points of its own for the field's response): 23 s on 16 vCPUs (AMD EPYC).", "r²SCAN single point with band energies, 2 runs (12 atoms, 75 k-points, bands at 105 k-points): 10 to 11 s each on 4 vCPUs (AMD EPYC).", "Together these used 7.5 vCPU-minutes."]}}